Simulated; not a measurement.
{"formula": "Sr6Ca2Co3Fe5O24", "space_group": "P2", "property": "band gap", "method": {"name": "HSE06, without phonons or spin–orbit coupling", "program": "dft", "known_error": "In our tests HSE06 and r²SCAN disagreed on which magnets are half-metals, as on Co₂MnSi and Co₂FeSi, and we have no test of one spin's gap against measurement."}, "notes": ["HSE06 exaggerates a metal's splitting of the spins, and can make a half-metal of one that really has no such gap, or no moments.", "The calculation keeps the crystal's symmetry, so it could miss a gap that needs orbitals or charges to order, or atoms to pair.", "The remaining notes are on the crystal's structure and ground state.", "r²SCAN+U can choose the wrong magnetic order, or give one to a crystal that really has none."], "caution": "The crystal's structure or ground state is in some doubt; see the notes after the results.", "values": {"band_gap_eV": 0.0, "gap_of_one_spin_eV": 1.84, "sizes_of_the_largest_moments_within_atomic_spheres_μB": {"Fe": 3.46, "Co": 2.64, "O": 0.2}}, "structure": {"cell": {"a": 7.647, "b": 7.66, "c": 7.687, "beta": 89.9}, "sites": [["Sr", "2e", 0.249, 0, 0.2513], ["Sr", "2e", 0.2477, 0.0006, 0.7488], ["Sr", "2e", 0.2479, 0.4995, 0.7493], ["Ca", "2e", 0.2476, 0.4995, 0.2551], ["Co", "1a", 0, 0.252, 0], ["Co", "1a", 0, 0.7477, 0], ["Co", "1c", 0.5, 0.7488, 0], ["Fe", "1b", 0, 0.2513, 0.5], ["Fe", "1b", 0, 0.7479, 0.5], ["Fe", "1c", 0.5, 0.2533, 0], ["Fe", "1d", 0.5, 0.2512, 0.5], ["Fe", "1d", 0.5, 0.7479, 0.5], ["O", "1a", 0, 0.0184, 0], ["O", "1a", 0, 0.4837, 0], ["O", "1b", 0, -0.0008, 0.5], ["O", "1b", 0, 0.4996, 0.5], ["O", "1c", 0.5, 0.5157, 0], ["O", "1c", 0.5, 0.9837, 0], ["O", "1d", 0.5, 0.0018, 0.5], ["O", "1d", 0.5, 0.4974, 0.5], ["O", "2e", -0.02, 0.2506, 0.2591], ["O", "2e", 0.0269, 0.7413, 0.2561], ["O", "2e", 0.2316, 0.75, -0.0196], ["O", "2e", 0.2599, 0.2577, 0.0261], ["O", "2e", 0.2503, 0.7494, 0.5237], ["O", "2e", 0.2509, 0.2565, 0.4751], ["O", "2e", 0.4731, 0.7426, 0.2564], ["O", "2e", 0.5225, 0.2498, 0.2483]], "relaxed_in": "r²SCAN+U (U = 2.3 eV on Co and 2.5 eV on Fe)", "starting_structure": "a calculated one from the Materials Project"}, "ground_state": {"method": "r²SCAN+U", "program": "dft", "energy_above_hull_meV_per_atom": 43, "band_gap_eV": 0.0, "magnetic_order": "ferromagnetic"}, "notes_on_the_results": {"notes": ["It is a half-metal in HSE06: the minority spin has a gap of 1.84 eV, with the Fermi level about 0.7 eV above the gap's lower edge.", "In r²SCAN+U it is a half-metal too.", "The remaining notes are on the crystal's structure and ground state.", "The crystal comes out as a metal with its U, which suits insulators: a U favours moments, and an order of charges or orbitals that would open a gap can be missed."]}, "run_times": {"this_property": ["HSE06 single point with band energies, 2 runs (40 atoms, 36 k-points, bands at 9 k-points, spin-polarised): 3.3 to 4.5 min each on 32 vCPUs (AMD EPYC).", "PBEsol+U single point, 6 runs (40 atoms, 8 k-points, spin-polarised): 20 to 34 s each on 4 vCPUs (AMD EPYC), summing to 2.9 min.", "PBEsol+U search for the lowest filling of the orbitals (40 atoms, 8 k-points, spin-polarised, light settings): 6.5 min on 16 vCPUs (AMD EPYC).", "Together these used 6.1 vCPU-hours."]}}